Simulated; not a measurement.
{"material": "amorphous SiO₂/largely crystalline HfO₂ with an oxide layer of 75% Ga and 25% Sc", "family": "dipole layers between amorphous silica and largely crystalline hafnia", "design": {"dopant": "Sc", "codopant": "Ga", "share": 75}, "added_cations_1e14_per_cm2": {"Ga": 5.44, "Sc": 1.81}, "method": "Learned potentials made this structure. NEP89 quenched the two films, and PET-MAD relaxed them, and then, with every mass set to 25 u, melted the middle of the stack at 5000 K, held it at 3200 K for 4.5 ps, cooled it to 1400 K in 9 ps and then to 100 K, and relaxed it. r²SCAN at 500 eV (PAW, Γ point, dipole correction) then relaxed it for up to 12 steps, towards 0.12 eV/Å. Atoms tagged 0 stayed where the potentials put them, and those tagged 2 moved as one body. The undoped stacks' and crystalline oxides' values were calculated beforehand in the DFT code, with the same PAW files. A threshold shift is the vacuum step of a blank, which is the same stack with a layer of HfO₂, less this stack's.", "check_against_measurements": "This method missed its check: for six elements, differences between mean shifts were 0.32 V off, where 0.25 was allowed and predicting no change gives 0.44. That supports a large change's direction, and not its size. The other quantities are unchecked. No measured shift was compared for Ga. Measured with Sc alone, in other stacks: −0.05 V for a whole film of its oxide, with fixed charge taken out (Adachi et al., ECS Transactions 11(4), 157, 2007).", "limits": "There is no silicon channel, gate metal or fixed charge, and the layer was put at the interface by hand. The potentials have no explicit long-range electrostatics. PET-MAD's energies favour large dipoles more than r²SCAN's do, so it probably exaggerates differences between layers. The slab's free faces can set its gap. The melt's height is fixed by an assumed volume for each oxide, which the added thickness mostly repeats.", "note": "This is one small glass. Its step scatters from glass to glass by 0.6 to 1.2 V, depending on the layer, so only the mean of many is a prediction. A state's shares are as the DFT code divides it among the atoms, and another division would give other shares.", "zero_of_the_shifts": "The blank only adds HfO₂ to HfO₂, which should shift nothing, yet its vacuum step lies 0.26 ± 0.05 V from that of the stack with no layer, for an unknown cause. So the zero of these shifts is unsure by about that much, and those from the blank were mostly more negative than the measured ones.", "threshold_shift_of_all_cells_V": {"mean": 0.043, "standard_error": 0.068, "cells": 127, "mean_from_the_stack_with_no_layer": 0.308}, "r2SCAN": {"vacuum_step_hafnia_less_silica_eV": -1.971, "slab_gap_eV": 4.04, "highest_filled_state_shares": {"O": 0.94, "Si": 0.0, "Hf": 0.03, "Sc": 0.0, "Ga": 0.02}, "lowest_empty_state_shares": {"O": 0.39, "Si": 0.0, "Hf": 0.6, "Sc": 0.0, "Ga": 0.0}, "threshold_shift_V": 0.281, "largest_force_left_eV_per_angstrom": 0.097, "dopants": {"Ga": {"effective_coordination_number": 4.16, "oxygen_bond_angstrom": 1.868, "share_of_its_oxygens_on_Si": 0.26, "share_of_its_oxygens_on_Hf": 0.78}, "Sc": {"effective_coordination_number": 4.56, "oxygen_bond_angstrom": 2.037, "share_of_its_oxygens_on_Si": 0.2, "share_of_its_oxygens_on_Hf": 0.9}}, "Si_O_Si_bridges": 44, "oxygens_on_one_Si": 8, "O_O_bonds": 0}, "structure_from_the_learned_potentials": {"cell_angstrom": [10.5, 10.5, 29.0], "elements": "O O O O O O O O O Si O O Si Si O Si Si Si O O O O O O O Si O O O O O Si O O O O O O O O O O Si Si Si O Si O O O Si O O O Si Si O O Si Si Si O Si O Si Si O O Si O Si Si O Hf O O O O O O O Hf Hf O O O Hf Hf O Hf O O O Hf Hf O Hf O O O Hf O O O O O O Hf O O O O Hf O O Hf O Hf Hf O O O O Hf O Hf O O O O O Hf O Hf Hf O Hf Hf O Hf O Hf O O Sc O Ga O O Ga Ga Sc Ga O O O O O O O O Ga Ga O", "tags": "10010001001010111010110111011000110111100011001000000010111011111011000022212112122111212112221111111212121121222111112212211211122222122122212211111111111111111111", "positions_angstrom": [[2.068, 2.579, 10.616], [7.977, 2.748, 7.107], [0.426, 9.484, 7.689], [1.142, 2.34, 13.234], [2.584, 2.646, 5.979], [4.185, 0.449, 6.441], [9.515, 9.741, 5.503], [1.567, 5.921, 10.056], [2.039, 4.202, 8.006], [7.746, 1.691, 8.302], [0.279, 9.616, 12.575], [6.371, 1.012, 7.846], [2.312, 1.171, 9.769], [0.568, 9.525, 6.063], [5.699, 4.586, 13.113], [5.298, 4.979, 9.899], [1.344, 6.123, 11.648], [9.56, 9.828, 8.477], [6.301, 10.212, 10.506], [1.297, 8.131, 5.566], [8.535, 6.211, 10.327], [3.747, 0.464, 10.03], [8.597, 4.931, 5.866], [8.335, 8.434, 11.965], [7.798, 2.345, 9.759], [1.045, 3.117, 11.793], [0.085, 3.268, 6.478], [7.714, 6.147, 12.784], [5.711, 6.129, 10.966], [8.351, 9.051, 7.722], [9.152, 0.88, 8.307], [5.559, 10.349, 7.099], [4.894, 2.127, 12.988], [10.372, 6.708, 12.051], [2.138, 6.81, 7.741], [1.04, 0.366, 10.387], [9.692, 9.269, 9.978], [7.321, 2.801, 12.102], [1.436, 4.614, 12.226], [9.245, 4.48, 8.449], [2.243, 1.184, 8.132], [7.773, 6.522, 7.817], [8.769, 6.913, 11.773], [3.832, 7.997, 12.536], [9.147, 3.828, 6.941], [1.614, 5.299, 5.683], [5.733, 3.217, 12.2], [8.038, 7.598, 5.48], [1.598, 0.23, 5.73], [6.657, 4.666, 9.076], [1.607, 3.85, 6.487], [4.051, 5.562, 8.999], [10.165, 6.702, 6.846], [6.602, 9.758, 5.959], [8.531, 2.279, 11.187], [1.216, 6.734, 6.406], [9.97, 3.021, 11.312], [3.417, 8.87, 13.844], [4.861, 9.751, 9.966], [2.69, 1.112, 6.562], [6.104, 6.05, 12.548], [2.568, 6.999, 12.245], [10.308, 10.179, 11.176], [4.229, 8.684, 11.084], [1.853, 2.158, 14.698], [8.066, 5.465, 8.997], [5.034, 3.613, 10.762], [8.943, 0.682, 11.51], [8.619, 6.443, 6.444], [5.19, 9.317, 8.33], [2.451, 5.576, 8.754], [8.099, 9.102, 6.11], [5.551, 3.91, 21.703], [4.082, 7.411, 23.09], [2.786, 2.164, 23.465], [4.172, 8.867, 19.483], [5.228, 9.161, 23.516], [6.967, 5.646, 19.96], [3.175, 2.93, 15.115], [8.081, 3.912, 21.513], [10.031, 0.404, 17.881], [6.668, 5.661, 21.994], [1.417, 2.164, 21.99], [1.875, 2.07, 19.629], [1.702, 5.71, 19.956], [1.271, 4.105, 17.961], [1.418, 9.163, 21.988], [2.802, 4.02, 19.327], [10.479, 2.161, 23.517], [3.073, 0.202, 19.374], [9.567, 7.652, 17.755], [2.787, 9.166, 23.463], [2.785, 5.667, 23.464], [4.081, 0.411, 23.093], [8.246, 3.828, 19.408], [7.151, 0.241, 17.67], [7.02, 0.123, 15.378], [6.309, 2.516, 15.876], [4.276, 3.185, 18.443], [4.704, 8.589, 16.774], [3.218, 9.631, 15.668], [2.831, 7.413, 21.506], [1.632, 9.137, 19.79], [5.226, 5.66, 23.516], [2.27, 10.422, 17.579], [8.036, 5.664, 23.469], [6.99, 2.158, 19.758], [7.613, 4.451, 15.917], [0.301, 3.913, 21.704], [6.953, 9.225, 19.823], [0.302, 7.413, 21.703], [10.48, 9.162, 23.516], [9.332, 7.412, 23.096], [9.591, 2.259, 19.664], [9.456, 9.189, 19.635], [0.087, 5.853, 17.665], [9.036, 2.991, 17.307], [0.504, 9.104, 17.949], [4.08, 3.91, 23.094], [8.082, 0.412, 21.511], [9.39, 5.551, 19.236], [8.038, 2.164, 23.47], [8.083, 7.411, 21.511], [0.356, 2.233, 18.063], [1.647, 7.273, 17.818], [6.669, 2.163, 21.996], [4.814, 0.587, 18.607], [9.077, 0.576, 15.152], [4.807, 0.418, 15.512], [2.831, 0.413, 21.507], [5.553, 0.413, 21.703], [9.334, 0.411, 23.094], [0.303, 0.412, 21.699], [1.417, 5.664, 21.99], [2.867, 7.34, 19.408], [5.228, 2.161, 23.52], [6.669, 9.162, 21.993], [8.406, 0.391, 19.324], [5.555, 7.411, 21.702], [9.331, 3.912, 23.097], [8.037, 9.165, 23.468], [8.283, 7.517, 19.365], [2.829, 3.913, 21.509], [10.479, 5.663, 23.518], [0.208, 9.994, 14.481], [9.314, 5.446, 16.278], [6.174, 7.562, 16.148], [5.178, 7.237, 13.15], [7.333, 8.745, 15.53], [5.84, 5.68, 18.478], [4.8, 2.159, 14.791], [5.863, 2.166, 17.936], [7.331, 9.915, 11.935], [4.095, 5.786, 18.927], [6.834, 4.199, 17.91], [0.702, 2.415, 15.865], [6.829, 0.097, 13.48], [8.513, 3.498, 14.465], [2.01, 0.542, 14.727], [1.024, 8.951, 15.896], [6.188, 5.819, 15.781], [5.656, 9.38, 18.398], [9.405, 2.345, 15.443], [6.639, 7.36, 18.046]]}, "structure_after_r2SCAN": {"cell_angstrom": [10.5, 10.5, 29.0], "elements": "O O O O O O O O O Si O O Si Si O Si Si Si O O O O O O O Si O O O O O Si O O O O O O O O O O Si Si Si O Si O O O Si O O O Si Si O O Si Si Si O Si O Si Si O O Si O Si Si O Hf O O O O O O O Hf Hf O O O Hf Hf O Hf O O O Hf Hf O Hf O O O Hf O O O O O O Hf O O O O Hf O O Hf O Hf Hf O O O O Hf O Hf O O O O O Hf O Hf Hf O Hf Hf O Hf O Hf O O Sc O Ga O O Ga Ga Sc Ga O O O O O O O O Ga Ga O", "tags": "10010001001010111010110111011000110111100011001000000010111011111011000022212112122111212112221111111212121121222111112212211211122222122122212211111111111111111111", "positions_angstrom": [[2.084, 2.564, 10.562], [7.977, 2.748, 7.107], [0.426, 9.484, 7.689], [1.165, 2.211, 13.112], [2.584, 2.646, 5.979], [4.185, 0.449, 6.441], [9.515, 9.741, 5.503], [1.534, 5.876, 10.039], [2.039, 4.202, 8.006], [7.746, 1.691, 8.302], [0.324, 9.498, 12.479], [6.371, 1.012, 7.846], [2.327, 1.142, 9.753], [0.568, 9.525, 6.063], [5.755, 4.477, 13.114], [5.293, 4.956, 9.881], [1.351, 6.057, 11.634], [9.56, 9.828, 8.477], [6.331, 10.209, 10.444], [1.297, 8.131, 5.566], [8.539, 6.185, 10.338], [3.738, 0.401, 10.046], [8.597, 4.931, 5.866], [8.325, 8.371, 11.986], [7.798, 2.339, 9.756], [1.05, 3.069, 11.733], [0.085, 3.268, 6.478], [7.744, 6.06, 12.796], [5.722, 6.074, 10.977], [8.351, 9.051, 7.722], [9.152, 0.88, 8.307], [5.559, 10.349, 7.099], [4.839, 2.03, 12.851], [10.391, 6.652, 12.068], [2.138, 6.81, 7.741], [1.036, 0.354, 10.349], [9.675, 9.238, 9.965], [7.307, 2.721, 12.076], [1.44, 4.552, 12.218], [9.245, 4.48, 8.449], [2.243, 1.184, 8.132], [7.773, 6.522, 7.817], [8.789, 6.861, 11.787], [3.892, 7.881, 12.462], [9.147, 3.828, 6.941], [1.614, 5.299, 5.683], [5.726, 3.131, 12.142], [8.038, 7.598, 5.48], [1.598, 0.23, 5.73], [6.657, 4.666, 9.076], [1.607, 3.85, 6.487], [4.051, 5.562, 8.999], [10.165, 6.702, 6.846], [6.602, 9.758, 5.959], [8.543, 2.243, 11.174], [1.216, 6.734, 6.406], [9.974, 3.003, 11.265], [3.459, 8.769, 13.733], [4.884, 9.724, 9.948], [2.69, 1.112, 6.562], [6.139, 5.947, 12.538], [2.622, 6.896, 12.177], [10.328, 10.148, 11.135], [4.324, 8.596, 11.047], [1.893, 1.945, 14.542], [8.066, 5.465, 8.997], [5.022, 3.588, 10.731], [8.975, 0.65, 11.499], [8.619, 6.443, 6.444], [5.19, 9.317, 8.33], [2.451, 5.576, 8.754], [8.099, 9.102, 6.11], [5.683, 3.574, 21.449], [4.213, 7.074, 22.837], [2.917, 1.827, 23.212], [4.24, 8.545, 19.263], [5.36, 8.824, 23.262], [7.035, 5.36, 19.652], [3.207, 2.701, 15.006], [8.212, 3.576, 21.259], [10.013, 0.021, 17.619], [6.799, 5.324, 21.74], [1.548, 1.827, 21.737], [1.994, 1.761, 19.488], [1.811, 5.386, 19.698], [1.325, 3.71, 17.767], [1.55, 8.826, 21.734], [2.901, 3.696, 19.078], [10.611, 1.824, 23.263], [3.161, -0.099, 19.17], [9.636, 7.295, 17.531], [2.918, 8.829, 23.209], [2.916, 5.33, 23.21], [4.213, 0.074, 22.839], [8.403, 3.442, 19.129], [7.195, -0.116, 17.431], [7.035, -0.174, 15.221], [6.398, 2.254, 15.661], [4.331, 2.814, 18.172], [4.632, 8.309, 16.583], [3.224, 9.448, 15.541], [2.963, 7.076, 21.252], [1.741, 8.814, 19.532], [5.358, 5.323, 23.262], [2.161, 10.461, 17.437], [8.167, 5.327, 23.216], [7.105, 1.807, 19.516], [7.602, 4.133, 15.687], [0.433, 3.577, 21.45], [7.059, 8.918, 19.622], [0.434, 7.076, 21.449], [10.611, 8.826, 23.262], [9.464, 7.076, 22.842], [9.741, 1.858, 19.441], [9.544, 8.835, 19.416], [0.168, 5.482, 17.474], [9.113, 2.577, 17.172], [0.524, 8.754, 17.801], [4.212, 3.573, 22.84], [8.213, 0.076, 21.258], [9.502, 5.208, 19.051], [8.169, 1.828, 23.217], [8.214, 7.075, 21.258], [0.568, 1.744, 17.865], [1.701, 6.943, 17.594], [6.8, 1.826, 21.742], [4.908, 0.243, 18.428], [9.075, 0.274, 14.97], [4.839, 0.224, 15.454], [2.962, 0.076, 21.253], [5.685, 0.076, 21.45], [9.465, 0.074, 22.841], [0.434, 0.076, 21.446], [1.548, 5.327, 21.736], [2.989, 6.988, 19.134], [5.359, 1.825, 23.267], [6.801, 8.825, 21.739], [8.492, 0.065, 19.084], [5.687, 7.075, 21.449], [9.463, 3.575, 22.844], [8.168, 8.828, 23.215], [8.337, 7.156, 19.121], [2.96, 3.576, 21.255], [10.61, 5.326, 23.264], [0.262, 9.784, 14.382], [9.28, 5.085, 16.178], [6.07, 7.305, 15.919], [5.192, 7.101, 13.174], [7.216, 8.418, 15.172], [5.948, 5.374, 18.063], [4.829, 1.908, 14.647], [5.935, 1.824, 17.712], [7.356, 9.87, 11.856], [4.202, 5.446, 18.617], [6.951, 3.809, 17.69], [0.728, 2.091, 15.706], [6.75, 0.066, 13.352], [8.627, 3.222, 14.301], [2.062, 0.334, 14.515], [1.154, 8.734, 15.763], [6.061, 5.499, 15.94], [5.749, 9.034, 18.226], [9.415, 2.037, 15.345], [6.678, 7.189, 17.824]]}, "run_times": ["melt and quench of 2 cells with the learned potential PET-MAD, 64 runs (164 atoms): 2,055 to 5,384 s each on 4 vCPUs (AMD EPYC, Intel Xeon).", "r²SCAN relaxation, 128 runs (164 atoms): 103 to 858 s each on 16 vCPUs (AMD EPYC, Intel Xeon).", "HSE06 single point, 4 runs (164 atoms): 388 to 704 s each on 16 vCPUs (AMD EPYC, Intel Xeon)."]}